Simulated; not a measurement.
{"formula": "Mg3Sb2", "space_group": "P-3m1", "property": "point defect", "of": {"defect": "Sb vacancy"}, "method": {"name": "HSE06 supercell at one k-point, with the atoms held where r²SCAN+rVV10 left them after a search in PBEsol, and corrected for its size", "program": "VASP 6.6.1, with our DFT code for the band gap and the permittivities, and pydefect 0.10.1 for the correction", "known_error": "Seven anion vacancies' levels were 0.5 eV from measured ones on average."}, "notes": ["Charges from +3 to +1 were calculated, in a supercell of 50 atoms whose images lie 10.7 Å apart. There, at one mean-value k-point, away from Γ, VASP relaxed five defect structures with PBEsol, and then, with r²SCAN+rVV10, the best at each charge that the defect held. A relaxation stops, often at its first step in the second functional, once it is predicted to gain under 4 meV more in the first or 8 meV in the second, and that gain is counted. One that runs out of steps may have up to 50 meV left. The size correction (after Kumagai and Oba) uses a static permittivity of 25 to 27 by axis.", "A shallow level's depth isn't the hybrid's own, since the model takes its mass and permittivity from the study in r²SCAN.", "The remaining notes are on the crystal's structure and ground state.", "A real form can lie above another if it is made at high pressure or temperature. DFT can also misrank two forms, as r²SCAN puts rutile above anatase, and hcp Co above bcc.", "Without spin–orbit coupling, a narrow gap in r²SCAN+rVV10 of a compound of Sb, Te, Hg or Tl can be too wide as well as too narrow.", "With spin–orbit coupling a gap in r²SCAN+rVV10 is usually too narrow, so it needn't be nearer the real one than the gap without."], "caution": "Some of these results are doubtful; see the notes after them.", "values": {"host_band_gap_eV": 0.62, "stable_charges": [1, 0], "further_charges_may_be_stable": true, "transition_levels": [{"charges": "+1/0", "above_valence_band_eV": 0.62, "below_conduction_band_eV": 0.0, "kind": "shallow donor"}]}, "structure": {"cell": {"a": 4.554, "c": 7.216}, "sites": [["Mg", "1a", 0, 0, 0], ["Mg", "2d", "1/3", "2/3", 0.3666], ["Sb", "2d", "1/3", "2/3", 0.7721]], "relaxed_in": "r²SCAN+rVV10", "starting_structure": "a measured one from the Crystallography Open Database"}, "ground_state": {"method": "r²SCAN+rVV10", "program": "our DFT code", "energy_above_hull_meV_per_atom": 7, "magnetic_order": "none"}, "notes_on_the_results": {"notes": ["VASP then ran HSE06 on one of the defect's structures and on the perfect cell, with the atoms held. Those are the states that were stable in r²SCAN or might become so, and the hybrid hasn't tested any other charge. The valence-band top is the perfect cell's highest level, moved by r²SCAN's step from its k-point to the true top, and the gap of 0.6 eV is HSE06's by our DFT code. These values leave out spin–orbit coupling, which narrows the ground state's gap by 0.12 eV.", "As the Fermi level rises through the gap, the defect's charge goes from +1 to 0. (+1/0) is shallow: no supercell had that charge, and a hydrogen-like model with a calculated band mass of 0.22 free-electron masses binds it by under 0.01 eV. No negative state was found to be stable in the gap.", "Counting from the valence-band top, the study from r²SCAN+rVV10's energies, in the same gap, has (+1/0) shallow, under 0.01 eV from the conduction-band bottom by a hydrogen-like model.", "At a charge of +1, its 7 nearest Mg (at first 2.81 to 3.10 Å away) move by up to 0.3 Å outwards and 0.4 Å inwards.", "No run was made at a charge of 0, so a deeper state there isn't ruled out. No run was made at a negative charge, since the search stops where PBEsol shows no level of the defect's own for more electrons, so such a state isn't ruled out.", "The remaining notes are on the crystal's structure and ground state.", "The crystal lies 7 meV per atom above another structure of this formula, one from the Materials Project in space group Ia-3."]}, "run_times": {"this_property": ["Our DFT code, r²SCAN single point, 2 runs (5 atoms): 3 s (100 k-points) and 4 s (320 k-points) on 4 vCPUs (AMD EPYC).", "Our DFT code, r²SCAN single point with band energies, 4 runs (5 atoms): from 4 s (240 k-points, bands at 12 k-points) to 7 s (240 k-points, bands at 118 k-points) on 4 vCPUs (AMD EPYC), summing to 23 s.", "Our DFT code, HSE06 single point with band energies (5 atoms, 144 k-points, bands at 2 k-points): 33 s on 16 vCPUs (AMD EPYC).", "Our DFT code, r²SCAN DFPT Γ-point phonons, permittivity and Born charges with their ground state (5 atoms, 144 k-points, 1,152-point k-mesh for the density and further k-points of its own for the field's response): 46 s on 16 vCPUs (AMD EPYC).", "pydefect, finite-size charge corrections, 7 runs: 2 to 4 s each on 4 vCPUs (AMD EPYC), summing to 20 s.", "Its runs, timed or not, include those on the perfect crystal, and the semilocal search for the defect's structures."]}}